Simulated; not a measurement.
{"material": "amorphous Zn₆₂In₃₈ oxide", "family": "amorphous oxide semiconductors", "design": {"base": "Zn", "second": "In", "second_percent": 38, "third": null, "third_percent": 0, "fourth": null, "fourth_percent": 0}, "nominal_atomic_percent": {"In": 17.35, "O": 54.34, "Zn": 28.31}, "method": "One cell of this glass, which learned potentials quenched from the melt and DFT then relaxed. One cell's values scatter about the glass's. Springs kept the hot anions from pairing. So fast a quench leaves more disorder than a real glass has, and the composition may really crystallise or unmix. VASP then calculated the cells in r²SCAN+rVV10 at one k-point, without spin. A cell counts as relaxed if no force is over 0.15 eV/Å. A learned potential proposes how the ions follow a strain or a field, and directions in which it slides are pinned. That can leave one cell's modulus a fifth too high. The moduli are Voigt's averages, an upper bound. Neighbours are counted within 1.32 times the cation's usual distance to its three nearest anions, and their means are over the cations. The mean bond length averages each kind of bond's median. The formation energy is from the elements' crystals and molecules, whose runs had their own cutoff and k-meshes, with no correction. The electrons' responses are plain r²SCAN's. ε∞ is from our DFT code, by perturbation theory on a 3×3×3 mesh, with the cells as VASP had relaxed them. The ions' part of κ is VASP's, with Born charges from a finite field at one k-point. The spectrum is VASP's, of independent electrons on a 3×3×3 mesh, with the empty bands raised by HSE06's shift. Tauc's line is fitted where α is 30,000 to 200,000 per cm, and no gap is given where it ends well below the cells' lowest transitions. The index is at 633 nm, from our DFT code's ε∞, with that spectrum's dispersion.", "check_against_measurements": {"summary": "Against measurements on dense films and bulk glasses of oxides and oxynitrides, this method's mean error, and its root-mean-square error in a change, were: density 1% low and 5% (45 cases); Young's modulus 18% low and 21% (29 cases); index 1% high and 3% (34 cases); dielectric constant κ 3% low and 37% (76 cases); Tauc gap 13% low and 23% (31 cases, and 1 with no value). Over amorphous materials of all sorts, they were 1% high and 2% for 50 bond lengths, and 1% high and 13% for 53 coordination numbers. No formation energy or thermal conductivity was compared. Those cases had ε∞ from VASP's finite field at one k-point, so the index and κ with our DFT code's ε∞ haven't been compared with measurements.", "properties": {"density": {"bar": "met", "least_change_taken_as_resolved": "12%"}, "Young's modulus": {"bar": "missed, with an error in a change of 21% (23% among films), against a bar of 11% and 64% for predicting no change", "least_change_taken_as_resolved": "26%"}, "refractive index": {"bar": "missed, with an error in a change of 4.1% among films, against a bar of 3.5% and 19% for predicting no change", "least_change_taken_as_resolved": "7%"}, "dielectric constant κ": {"bar": "missed, with an error in a change of 37% (45% among films), against a bar of 15% and 90% for predicting no change", "least_change_taken_as_resolved": "57%"}, "mean bond length": {"bar": "missed, with an error in a change of 2.7% among films, against a bar of 2% and 22% for predicting no change", "least_change_taken_as_resolved": "4%"}, "mean coordination number": {"bar": "missed, with an error in a change of 13% (15% among films), against a bar of 10% and 69% for predicting no change", "least_change_taken_as_resolved": "17%"}}}, "atoms_in_the_cell": {"In": 18, "O": 56, "Zn": 29}, "density_g_per_cm3": 6.314, "youngs_modulus_gpa": 105.511, "mean_coordination": 4.66, "mean_bond_length_angstrom": 2.066, "formation_energy_ev_per_atom": -1.638, "static_dielectric_constant": 13.736, "refractive_index": 2.253, "bulk_modulus_gpa": 112.891, "shear_modulus_gpa": 39.246, "electronic_dielectric_constant": 4.615, "hse06_gap_between_levels_at_gamma_ev": 1.793, "failures": [], "structure_from_the_learned_potential": {"cubic_cell_side_angstrom": 10.874, "positions_angstrom": {"In": [[4.779, 4.786, 8.186], [8.455, 8.529, 10.868], [0.221, 1.422, 7.275], [5.34, 1.646, 3.605], [5.952, 3.417, 0.296], [6.042, 1.422, 8.045], [0.714, 9.116, 6.566], [2.526, 5.141, 10.532], [7.893, 0.847, 0.534], [7.374, 3.258, 5.768], [6.221, 6.046, 2.743], [5.293, 9.454, 0.115], [0.222, 2.787, 1.285], [2.959, 1.829, 9.872], [0.574, 7.809, 1.13], [5.834, 8.453, 8.012], [2.586, 0.237, 1.592], [0.226, 10.215, 9.909]], "O": [[7.034, 2.084, 9.913], [1.201, 5.519, 8.885], [1.767, 9.934, 4.986], [9.635, 6.794, 0.293], [9.392, 0.701, 9.71], [5.955, 6.395, 7.487], [9.459, 8.927, 8.998], [7.895, 4.792, 1.995], [4.454, 9.278, 6.404], [10.735, 7.415, 3.108], [6.627, 7.945, 9.961], [9.674, 3.003, 7.642], [1.386, 10.478, 8.019], [10.722, 4.331, 2.877], [5.147, 7.616, 1.421], [9.128, 10.226, 3.816], [6.618, 2.09, 1.848], [2.626, 7.135, 3.989], [6.994, 1.045, 6.055], [5.166, 6.38, 4.592], [3.621, 1.85, 2.468], [6.933, 5.051, 10.097], [6.369, 3.478, 7.601], [5.248, 10.473, 3.93], [9.347, 1.705, 1.717], [8.925, 2.547, 4.536], [0.521, 5.17, 5.514], [1.05, 2.255, 5.587], [4.261, 3.527, 9.845], [5.902, 3.559, 4.297], [3.952, 6.26, 9.548], [8.041, 5.205, 6.043], [2.021, 6.258, 1.34], [7.227, 8.548, 6.296], [9.797, 10.76, 6.727], [3.748, 1.597, 5.232], [7.181, 9.884, 0.927], [10.068, 7.891, 5.89], [4.18, 0.338, 0.188], [9.255, 6.282, 8.135], [1.615, 2.607, 8.371], [0.973, 1.212, 2.669], [2.72, 4.126, 3.782], [4.133, 9.033, 9.187], [2.232, 7.54, 7.01], [6.671, 10.386, 8.56], [1.111, 8.196, 9.94], [7.931, 6.937, 3.692], [3.417, 4.473, 6.656], [1.357, 0.826, 10.817], [9.983, 3.73, 10.501], [4.934, 4.861, 1.465], [10.19, 9.586, 0.919], [2.199, 9.096, 1.957], [2.11, 3.355, 0.574], [3.976, 1.247, 8.053]], "Zn": [[9.182, 8.379, 4.124], [9.825, 5.875, 6.241], [7.562, 5.323, 8.144], [8.789, 8.092, 7.362], [5.576, 6.446, 10.692], [3.393, 10.285, 7.885], [2.216, 2.109, 4.01], [2.717, 7.722, 8.932], [6.321, 10.044, 5.435], [0.159, 3.916, 8.774], [3.705, 7.635, 5.508], [6.847, 6.684, 5.555], [3.416, 3.758, 2.048], [8.835, 2.57, 9.304], [4.282, 4.595, 4.842], [1.387, 5.574, 3.62], [1.345, 8.602, 3.731], [3.586, 10.547, 5.014], [1.809, 5.609, 6.888], [9.403, 5.821, 2.89], [2.886, 2.525, 6.723], [10.258, 0.056, 2.479], [10.621, 6.88, 9.334], [8.68, 5.083, 0.181], [8.816, 0.622, 5.171], [8.192, 2.983, 2.746], [3.412, 7.429, 2.202], [8.54, 10.582, 8.227], [10.682, 3.465, 4.732]]}}, "structure_relaxed_by_dft": {"cubic_cell_side_angstrom": 10.851, "positions_angstrom": {"In": [[4.773, 4.78, 8.179], [8.429, 8.507, 0.009], [0.202, 1.426, 7.285], [5.356, 1.635, 3.608], [5.943, 3.409, 0.308], [6.011, 1.424, 8.012], [0.702, 9.116, 6.56], [2.51, 5.131, 10.512], [7.868, 0.837, 0.528], [7.391, 3.252, 5.756], [6.208, 6.011, 2.749], [5.269, 9.429, 0.13], [0.22, 2.765, 1.264], [2.937, 1.831, 9.857], [0.577, 7.793, 1.141], [5.818, 8.438, 7.996], [2.577, 0.238, 1.606], [0.22, 10.201, 9.902]], "O": [[7.004, 2.07, 9.887], [1.204, 5.533, 8.86], [1.744, 9.948, 4.978], [9.617, 6.782, 0.308], [9.379, 0.703, 9.667], [5.936, 6.388, 7.468], [9.438, 8.902, 8.984], [7.859, 4.77, 1.959], [4.451, 9.265, 6.393], [10.718, 7.378, 3.11], [6.622, 7.928, 9.937], [9.609, 3.01, 7.596], [1.379, 10.465, 8.021], [10.693, 4.308, 2.845], [5.16, 7.608, 1.44], [9.076, 10.195, 3.797], [6.602, 2.071, 1.846], [2.62, 7.127, 3.99], [6.973, 1.043, 6.024], [5.148, 6.372, 4.582], [3.636, 1.837, 2.468], [6.909, 5.026, 10.056], [6.352, 3.473, 7.568], [5.249, 10.427, 3.89], [9.328, 1.696, 1.694], [8.923, 2.533, 4.517], [0.533, 5.144, 5.488], [1.058, 2.231, 5.598], [4.256, 3.516, 9.829], [5.924, 3.574, 4.267], [3.945, 6.246, 9.537], [8.031, 5.204, 6.009], [2.025, 6.246, 1.347], [7.219, 8.527, 6.288], [9.779, 10.73, 6.711], [3.779, 1.594, 5.227], [7.154, 9.859, 0.94], [10.056, 7.873, 5.878], [4.145, 0.328, 0.174], [9.256, 6.236, 8.118], [1.582, 2.62, 8.374], [0.969, 1.218, 2.683], [2.703, 4.112, 3.79], [4.129, 9.013, 9.179], [2.224, 7.548, 6.99], [6.641, 10.371, 8.54], [1.115, 8.195, 9.939], [7.911, 6.915, 3.664], [3.415, 4.468, 6.651], [1.331, 0.842, 10.819], [9.962, 3.722, 10.459], [4.918, 4.858, 1.461], [10.163, 9.564, 0.931], [2.198, 9.077, 1.966], [2.107, 3.348, 0.58], [3.947, 1.252, 8.038]], "Zn": [[9.161, 8.352, 4.114], [9.817, 5.856, 6.206], [7.552, 5.292, 8.116], [8.772, 8.054, 7.351], [5.566, 6.432, 10.681], [3.383, 10.263, 7.876], [2.223, 2.088, 4.015], [2.711, 7.702, 8.917], [6.309, 10.016, 5.419], [0.125, 3.952, 8.717], [3.714, 7.606, 5.505], [6.828, 6.671, 5.542], [3.406, 3.749, 2.057], [8.799, 2.57, 9.281], [4.28, 4.572, 4.838], [1.379, 5.575, 3.595], [1.34, 8.587, 3.745], [3.585, 10.517, 4.991], [1.809, 5.607, 6.862], [9.38, 5.796, 2.87], [2.87, 2.524, 6.71], [10.241, 0.057, 2.488], [10.602, 6.892, 9.308], [8.664, 5.076, 0.156], [8.808, 0.621, 5.154], [8.186, 2.979, 2.734], [3.422, 7.415, 2.214], [8.507, 10.558, 8.2], [10.691, 3.438, 4.696]]}}, "run_times": ["melt and quench on the learned potential PET-MAD-S 1.6, 6 runs (96 to 103 atoms): 2,367 to 6,053 s each on 16 vCPUs (AMD EPYC, Intel Xeon).", "r²SCAN response to a field in our DFT code, 4 runs (103 atoms): 31 to 37 s each on one H100."]}